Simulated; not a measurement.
{"conductor": "RhAl (CsCl type)", "boundary": "Σ13 (510)[001] symmetric tilt boundary", "disorientation_deg": 22.6, "series": ["The resistance of grain boundaries in RhAl (CsCl type): symmetric tilt about [001]", "The resistance of the Σ13 (510)[001] symmetric tilt boundary in cubic conductors"], "method": "Landauer transmission at zero bias between two semi-infinite perfect crystals, from plane-wave PAW DFT in our DFT code, in r²SCAN, PBEsol and LAK (the meta-GGA of Lebeda, Aschebrock and Kümmel), all on one structure. The junction's potential comes from a slab of 168 atoms, with about 15 Å or more of each crystal, k-points that span 38 Å or more, a Gaussian smearing of 0.1 eV and no search for lower electronic states. The program then solved that slab again with Fermi–Dirac occupations at 300 K, on k-points that it chose for an error of 1% in the resistance (108 inequivalent ones in r²SCAN, where the table of runs counts the first run's). Each crystal's potential comes from a bulk run of its own. The plane waves fade out smoothly around 450 eV in r²SCAN, 360 eV in PBEsol and 570 eV in LAK. The conductance per area, G, is averaged over the electrons' energies at 300 K, with the atoms at rest, and is summed over 565 inequivalent k-points in r²SCAN, which the program refined. With G₁ and G₂ the perfect crystals' ballistic conductances, the specific resistance is 1/G − (1/G₁ + 1/G₂)/2, a formula that takes the arriving electrons' directions to be randomised. 1 fΩ m² is 10⁻¹⁵ Ω m².", "structure_found_by": "The clean boundary is flat, ordered and at 0 K. 738 trials on interatomic potentials, ranked by the learned potential PET-MAD, proposed its forms, at the crystal's own composition. r²SCAN relaxed the best in a periodic bicrystal, whose boundaries are about 13 Å apart, and this is the lowest that ended soundly, or the simplest that ties with it. It was then set between two perfect crystals at r²SCAN's lattice, which were held at the offset of that bicrystal's grains, and r²SCAN relaxed the 19 Å between them again, in a slab with about 7 Å or more of each.", "tests": "On 15 ordered grain boundaries in 11 conductors, 25 Å of each crystal in the slab changed the resistance by at most 0.5%. Relaxing a region about 10 Å thicker around each of those boundaries changed its resistance by at most 2%. As a second code, SIESTA with TBtrans repeated 200 of our smaller ordered boundaries in PBEsol, on the same structures and by the same formula. Of those, 95 had a guest, and 183 were drawn at random. It gave no result on 2 more. Our DFT code's whole resistance differed from SIESTA's by a median 1.3%, and by at most 20%.", "lab_check": "We found no usable measurement of the resistance of a boundary or fault in such a compound. On elemental metals' clean boundaries this method missed its lab check, as in earlier studies, since real polycrystals resisted up to several times as much.", "results": {"r²SCAN": {"specific_resistance_fOhm_m2": 2.93, "conductance_per_fOhm_m2": 0.1964, "perfect_crystal's_ballistic_conductance_per_fOhm_m2": 0.463, "percent_of_channels_reflected": 57.6, "program's_estimate_of_the_k_sum's_error_in_the_conductance_percent": 0.7}, "PBEsol": {"specific_resistance_fOhm_m2": 2.79, "conductance_per_fOhm_m2": 0.204, "perfect_crystal's_ballistic_conductance_per_fOhm_m2": 0.473, "percent_of_channels_reflected": 56.9, "program's_estimate_of_the_k_sum's_error_in_the_conductance_percent": 0.7}, "LAK": {"specific_resistance_fOhm_m2": 3.19, "conductance_per_fOhm_m2": 0.1843, "perfect_crystal's_ballistic_conductance_per_fOhm_m2": 0.446, "percent_of_channels_reflected": 58.7, "program's_estimate_of_the_k_sum's_error_in_the_conductance_percent": 0.7}}, "range_across_methods_as_percent_of_their_mean": 13.4, "resistivity_that_one_such_boundary_across_a_line_every_10_nm_would_add_uOhm_cm": {"r²SCAN": 29.3, "PBEsol": 27.9, "LAK": 31.9}, "copper_calculated_likewise": {"boundary": "Σ5 (210)[001] symmetric tilt boundary", "specific_resistance_fOhm_m2": {"r²SCAN": 0.142, "PBEsol": 0.14, "LAK": 0.146}, "this_boundary's_over_that": {"r²SCAN": 21, "PBEsol": 20, "LAK": 22}}, "the_boundary": {"about": "In r²SCAN, for the clean boundary in the periodic bicrystal. A bond joins unlike atoms within 3.22 Å. An atom is disturbed if its neighbours lie, as a root mean square, over a tenth of the shortest bond from their places in either grain.", "lattice_constants_A": [2.979, 2.979, 2.979], "energy_J_m2": 1.351, "excess_volume_A3_per_A2": 0.41, "repeat's_area_A2": 45.2, "the_boundary's_plane_is": "a mirror", "disturbed_atoms_per_nm2": 35.4, "net_bonds_missing_per_nm2": 8.8, "shortest_distances_A": {"bicrystal": {"Al–Al": 2.6, "Al–Rh": 2.45, "Rh–Rh": 2.59}, "bulk": {"Al–Al": 2.98, "Al–Rh": 2.58, "Rh–Rh": 2.98}}}, "its_electrons": {"method": "r²SCAN", "percent_reflected_at_0.15_eV_below_the_Fermi_level_at_it_and_0.15_eV_above": [51, 58, 59]}, "structure": {"repeat_in_the_plane_A": [[2.9785, 0.0, 0.0], [0.0, 15.1876, 0.0]], "lower_crystal": {"fills_the_heights_below_A": 3.125, "vectors_A": [[2.9785, 0.0, 0.0], [0.0, 15.1876, 0.0], [0.0, -2.9207, 0.5841]], "atoms_A": [["Rh", -1.489, 8.762, 4.586], ["Al", 0.0, 7.594, 6.338]]}, "atoms_between_A": [["Al", 0.0, 7.011, 3.425], ["Rh", 1.489, 14.603, 3.413], ["Al", 0.0, 4.092, 4.008], ["Rh", 1.489, 11.686, 4.012], ["Al", 0.0, 1.176, 4.584], ["Rh", 1.489, 8.767, 4.588], ["Al", 0.0, 13.442, 5.178], ["Rh", 1.489, 5.847, 5.179], ["Al", 0.0, 10.524, 5.771], ["Rh", 1.489, 2.923, 5.738], ["Al", 0.0, 7.605, 6.353], ["Rh", 1.489, 0.014, 6.32], ["Al", 0.0, 4.666, 6.952], ["Rh", 1.489, 12.283, 6.932], ["Rh", 1.489, 9.355, 7.509], ["Al", 0.0, 1.771, 7.539], ["Al", 0.0, 14.077, 8.093], ["Rh", 1.489, 6.458, 8.107], ["Rh", 1.489, 3.499, 8.636], ["Al", 0.0, 11.094, 8.701], ["Al", 0.0, 8.2, 9.326], ["Rh", 1.489, 0.613, 9.299], ["Rh", 1.489, 12.928, 9.801], ["Al", 0.0, 5.321, 9.843], ["Rh", 1.489, 9.926, 10.497], ["Al", 0.0, 2.284, 10.631], ["Rh", 1.489, 7.139, 11.133], ["Al", 0.0, 14.782, 11.179], ["Al", 0.0, 11.706, 11.38], ["Rh", 1.489, 4.125, 11.38], ["Al", 0.0, 8.835, 12.676], ["Al", 0.0, 5.745, 12.676], ["Rh", 1.489, 1.256, 12.676], ["Rh", 1.489, 13.333, 12.676], ["Rh", 1.489, 4.125, 13.972], ["Al", 0.0, 11.706, 13.972], ["Al", 0.0, 14.782, 14.174], ["Rh", 1.489, 7.139, 14.219], ["Al", 0.0, 2.284, 14.721], ["Rh", 1.489, 9.926, 14.856], ["Al", 0.0, 5.321, 15.51], ["Rh", 1.489, 12.928, 15.551], ["Rh", 1.489, 0.613, 16.054], ["Al", 0.0, 8.2, 16.026], ["Al", 0.0, 11.094, 16.651], ["Rh", 1.489, 3.499, 16.716], ["Rh", 1.489, 6.458, 17.246], ["Al", 0.0, 14.077, 17.26], ["Al", 0.0, 1.771, 17.813], ["Rh", 1.489, 9.355, 17.843], ["Rh", 1.489, 12.283, 18.42], ["Al", 0.0, 4.666, 18.4], ["Al", 0.0, 7.605, 19.0], ["Rh", 1.489, 0.014, 19.032], ["Al", 0.0, 10.524, 19.581], ["Rh", 1.489, 2.923, 19.614], ["Al", 0.0, 13.442, 20.174], ["Rh", 1.489, 5.847, 20.173], ["Al", 0.0, 1.176, 20.768], ["Rh", 1.489, 8.767, 20.764], ["Al", 0.0, 4.092, 21.344], ["Rh", 1.489, 11.686, 21.34], ["Al", 0.0, 7.011, 21.927], ["Rh", 1.489, 14.603, 21.939]], "upper_crystal": {"fills_the_heights_above_A": 22.227, "vectors_A": [[-2.9785, 0.0, 0.0], [0.0, -15.1876, 0.0], [0.0, 2.9207, 0.5841]], "atoms_A": [["Rh", 1.489, 6.426, 17.262], ["Al", 0.0, 7.594, 19.014]]}}, "run_times": ["r²SCAN relaxation between two leads, in our DFT code (112 atoms): 10 s on one H200.", "r²SCAN transmission in our DFT code (168 atoms): 244 s on one H200.", "PBEsol transmission in our DFT code (168 atoms): 196 s on one H200.", "LAK transmission in our DFT code (168 atoms): 429 s on one H200."]}